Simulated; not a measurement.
{"material": "amorphous SiO₂/largely crystalline HfO₂ with an oxide layer of 50% Ba and 50% In", "family": "dipole layers between amorphous silica and largely crystalline hafnia", "design": {"dopant": "In", "codopant": "Ba", "share": 50}, "added_cations_1e14_per_cm2": {"Ba": 3.63, "In": 3.63}, "method": "Learned potentials made this structure. NEP89 quenched the two films, and PET-MAD relaxed them, and then, with every mass set to 25 u, melted the middle of the stack at 5000 K, held it at 3200 K for 4.5 ps, cooled it to 1400 K in 9 ps and then to 100 K, and relaxed it. r²SCAN at 500 eV (PAW, Γ point, dipole correction) then relaxed it for up to 12 steps, towards 0.12 eV/Å. Atoms tagged 0 stayed where the potentials put them, and those tagged 2 moved as one body. The undoped stacks' and crystalline oxides' values were calculated beforehand in the DFT code, with the same PAW files. A threshold shift is the vacuum step of a blank, which is the same stack with a layer of HfO₂, less this stack's.", "check_against_measurements": "This method missed its check: for six elements, differences between mean shifts were 0.32 V off, where 0.25 was allowed and predicting no change gives 0.44. That supports a large change's direction, and not its size. The other quantities are unchecked. No measured shift was compared for Ba. No measured shift was compared for In.", "limits": "There is no silicon channel, gate metal or fixed charge, and the layer was put at the interface by hand. The potentials have no explicit long-range electrostatics. PET-MAD's energies favour large dipoles more than r²SCAN's do, so it probably exaggerates differences between layers. The slab's free faces can set its gap. The melt's height is fixed by an assumed volume for each oxide, which the added thickness mostly repeats.", "note": "This is one small glass. Its step scatters from glass to glass by 0.6 to 1.2 V, depending on the layer, so only the mean of many is a prediction. A state's shares are as the DFT code divides it among the atoms, and another division would give other shares.", "zero_of_the_shifts": "The blank only adds HfO₂ to HfO₂, which should shift nothing, yet its vacuum step lies 0.26 ± 0.05 V from that of the stack with no layer, for an unknown cause. So the zero of these shifts is unsure by about that much, and those from the blank were mostly more negative than the measured ones.", "threshold_shift_of_all_cells_V": {"mean": -0.942, "standard_error": 0.076, "cells": 127, "mean_from_the_stack_with_no_layer": -0.672}, "r2SCAN": {"vacuum_step_hafnia_less_silica_eV": -0.817, "slab_gap_eV": 3.679, "highest_filled_state_shares": {"O": 0.94, "Si": 0.04, "Hf": 0.0, "Ba": 0.02, "In": 0.0}, "lowest_empty_state_shares": {"O": 0.53, "Si": 0.01, "Hf": 0.14, "Ba": 0.02, "In": 0.29}, "threshold_shift_V": -0.199, "largest_force_left_eV_per_angstrom": 0.114, "dopants": {"Ba": {"effective_coordination_number": 4.89, "oxygen_bond_angstrom": 2.691, "share_of_its_oxygens_on_Si": 0.69, "share_of_its_oxygens_on_Hf": 0.31}, "In": {"effective_coordination_number": 4.87, "oxygen_bond_angstrom": 2.148, "share_of_its_oxygens_on_Si": 0.3, "share_of_its_oxygens_on_Hf": 0.8}}, "Si_O_Si_bridges": 42, "oxygens_on_one_Si": 12, "O_O_bonds": 0}, "structure_from_the_learned_potentials": {"cell_angstrom": [10.5, 10.5, 30.0], "elements": "O Si O O O Si Si Si Si O O Si O O O O Si O O O O O O Si O Si O O O O O Si O O O O Si O O Si O O Si O Si Si O O O Si Si Si Si O Si Si O Si O O O Si Si O O O O O O O O O O Hf O O O Hf Hf Hf O O O Hf O O O O Hf Hf Hf Hf O Hf Hf O O O O O Hf Hf O O O Hf Hf Hf O O O O O O O Hf O O O O O O O Hf O O Hf Hf Hf O O Hf O O O O Hf O O O O O O Hf O Ba O O O In O O In O Ba O In Ba O In O Ba", "tags": "100111011111110000011000110101110111101010111000010100011101000001110001222211122121211111112122112221212221222211121112211212122111221122112212111111111111111111", "positions_angstrom": [[3.97, 1.026, 12.312], [4.524, 10.298, 6.121], [1.972, 4.996, 6.666], [3.241, 0.041, 9.99], [1.912, 4.994, 10.97], [5.4, 0.307, 12.699], [3.104, 3.962, 7.237], [1.318, 7.781, 14.605], [5.855, 8.348, 11.225], [1.091, 8.608, 10.476], [1.587, 8.641, 13.22], [2.837, 1.05, 11.161], [5.223, 9.193, 12.46], [7.578, 2.451, 10.02], [4.598, 0.019, 7.759], [3.506, 0.895, 5.457], [0.924, 6.164, 7.132], [7.426, 4.479, 6.514], [9.435, 8.549, 8.83], [0.863, 6.248, 14.226], [7.462, 8.404, 11.276], [1.912, 10.171, 7.062], [0.801, 6.593, 8.701], [9.848, 1.529, 6.465], [9.77, 9.134, 12.299], [8.787, 7.825, 11.996], [3.828, 8.836, 5.896], [8.912, 1.885, 12.235], [4.62, 3.964, 6.57], [1.575, 3.769, 15.019], [4.529, 4.334, 11.131], [0.037, 7.666, 9.652], [3.237, 8.404, 8.415], [5.389, 9.001, 9.826], [8.444, 6.825, 13.178], [4.856, 6.048, 16.134], [3.573, 6.99, 16.507], [7.57, 10.186, 7.714], [7.124, 4.842, 11.038], [2.565, 8.672, 6.941], [0.182, 8.48, 15.547], [9.697, 3.078, 6.871], [8.01, 1.275, 11.068], [2.85, 7.801, 15.253], [5.675, 5.295, 11.746], [2.15, 1.126, 6.34], [9.974, 0.565, 7.778], [9.91, 5.659, 6.748], [6.497, 2.114, 7.101], [3.078, 4.167, 10.331], [7.138, 0.727, 6.53], [0.866, 9.304, 11.93], [8.919, 4.444, 7.22], [8.658, 4.427, 8.838], [4.135, 9.626, 9.043], [7.332, 3.981, 9.686], [6.568, 0.783, 11.659], [0.347, 4.84, 14.943], [6.092, 4.233, 8.716], [1.44, 0.368, 11.833], [2.488, 2.455, 7.236], [8.942, 10.105, 8.596], [6.124, 3.7, 7.173], [1.508, 7.546, 6.458], [8.492, 1.073, 5.685], [5.349, 6.825, 11.35], [8.729, 0.189, 10.091], [9.644, 6.957, 10.84], [3.309, 4.565, 8.702], [6.03, 0.002, 5.585], [0.724, 1.404, 5.608], [2.656, 2.536, 10.56], [3.579, 2.696, 22.725], [5.329, 3.813, 23.006], [0.082, 5.223, 22.524], [5.322, 5.184, 24.475], [2.256, 6.507, 19.631], [8.422, 1.284, 17.851], [6.625, 6.032, 20.581], [7.082, 1.23, 24.115], [7.08, 10.473, 22.534], [2.071, 0.848, 16.201], [1.828, 10.434, 24.487], [8.804, 8.863, 16.505], [7.076, 7.947, 22.716], [7.33, 8.209, 15.492], [2.1, 9.216, 20.923], [5.152, 1.765, 20.366], [0.751, 6.805, 18.201], [3.587, 0.682, 20.601], [1.613, 1.022, 18.058], [6.819, 2.845, 19.99], [3.567, 5.224, 22.524], [8.77, 5.115, 17.672], [8.832, 3.812, 23.009], [8.826, 5.186, 24.476], [5.11, 9.475, 20.667], [7.354, 4.906, 16.124], [8.834, 10.434, 24.486], [5.329, 10.434, 24.489], [5.326, 9.064, 23.016], [3.459, 5.027, 20.31], [3.576, 10.472, 22.532], [5.439, 4.199, 20.915], [0.081, 2.697, 22.727], [3.572, 6.475, 24.11], [1.83, 3.814, 23.012], [0.289, 9.964, 20.313], [0.081, 10.474, 22.528], [0.075, 7.948, 22.72], [5.333, 2.377, 24.535], [1.822, 7.627, 24.539], [8.643, 3.616, 20.855], [3.964, 8.109, 17.604], [10.202, 0.544, 18.593], [3.58, 1.227, 24.115], [8.894, 0.502, 16.057], [4.785, 6.657, 20.437], [4.092, 4.428, 18.49], [1.832, 2.376, 24.543], [5.327, 7.624, 24.537], [10.374, 5.23, 16.451], [7.807, 1.106, 19.854], [7.074, 6.477, 24.105], [1.901, 3.9, 20.887], [7.072, 5.223, 22.52], [5.615, 4.281, 17.186], [8.827, 9.065, 23.012], [0.081, 1.225, 24.116], [2.315, 6.041, 16.999], [1.535, 1.173, 20.301], [7.145, 9.62, 20.04], [7.083, 2.698, 22.722], [8.822, 7.626, 24.536], [8.96, 9.314, 20.89], [9.222, 3.156, 18.122], [1.825, 9.065, 23.013], [3.575, 7.947, 22.725], [9.167, 7.186, 17.575], [3.338, 0.112, 18.701], [1.826, 5.185, 24.486], [8.83, 2.377, 24.542], [7.259, 7.659, 19.808], [0.075, 6.478, 24.109], [9.708, 4.043, 14.127], [10.162, 4.447, 11.598], [1.548, 2.973, 18.198], [7.59, 9.795, 18.035], [6.994, 4.901, 18.912], [3.552, 8.226, 19.652], [5.952, 5.122, 13.333], [4.543, 3.085, 16.114], [0.093, 3.508, 19.916], [10.186, 5.456, 19.178], [4.58, 0.012, 16.303], [0.738, 8.683, 18.781], [2.684, 3.868, 16.729], [0.391, 1.357, 14.373], [5.784, 0.71, 14.176], [6.928, 6.427, 14.637], [6.64, 2.502, 17.898], [7.245, 2.829, 14.125]]}, "structure_after_r2SCAN": {"cell_angstrom": [10.5, 10.5, 30.0], "elements": "O Si O O O Si Si Si Si O O Si O O O O Si O O O O O O Si O Si O O O O O Si O O O O Si O O Si O O Si O Si Si O O O Si Si Si Si O Si Si O Si O O O Si Si O O O O O O O O O O Hf O O O Hf Hf Hf O O O Hf O O O O Hf Hf Hf Hf O Hf Hf O O O O O Hf Hf O O O Hf Hf Hf O O O O O O O Hf O O O O O O O Hf O O Hf Hf Hf O O Hf O O O O Hf O O O O O O Hf O Ba O O O In O O In O Ba O In Ba O In O Ba", "tags": "100111011111110000011000110101110111101010111000010100011101000001110001222211122121211111112122112221212221222211121112211212122111221122112212111111111111111111", "positions_angstrom": [[3.982, 1.027, 12.289], [4.524, 10.298, 6.121], [1.972, 4.996, 6.666], [3.246, 0.069, 9.962], [1.942, 5.041, 10.955], [5.446, 0.36, 12.649], [3.104, 3.962, 7.237], [1.538, 7.833, 14.488], [5.886, 8.371, 11.237], [1.099, 8.644, 10.429], [1.715, 8.729, 13.118], [2.854, 1.08, 11.132], [5.291, 9.234, 12.477], [7.603, 2.463, 9.982], [4.598, 0.019, 7.759], [3.506, 0.895, 5.457], [0.924, 6.164, 7.132], [7.426, 4.479, 6.514], [9.435, 8.549, 8.83], [1.084, 6.314, 14.07], [7.498, 8.415, 11.258], [1.912, 10.171, 7.062], [0.801, 6.593, 8.701], [9.848, 1.529, 6.465], [9.817, 9.138, 12.291], [8.822, 7.839, 11.987], [3.828, 8.836, 5.896], [8.926, 1.902, 12.198], [4.62, 3.964, 6.57], [1.82, 3.856, 14.912], [4.551, 4.366, 11.128], [0.046, 7.677, 9.644], [3.237, 8.404, 8.415], [5.382, 9.003, 9.837], [8.486, 6.849, 13.176], [5.132, 6.166, 15.98], [3.819, 7.077, 16.339], [7.57, 10.186, 7.714], [7.138, 4.856, 11.028], [2.565, 8.672, 6.941], [0.442, 8.491, 15.498], [9.697, 3.078, 6.871], [8.023, 1.292, 11.035], [3.093, 7.86, 15.077], [5.698, 5.32, 11.755], [2.15, 1.126, 6.34], [9.974, 0.565, 7.778], [9.91, 5.659, 6.748], [6.497, 2.114, 7.101], [3.106, 4.202, 10.333], [7.138, 0.727, 6.53], [0.893, 9.351, 11.878], [8.919, 4.444, 7.22], [8.658, 4.427, 8.838], [4.135, 9.626, 9.043], [7.331, 3.992, 9.682], [6.557, 0.796, 11.541], [0.588, 4.922, 14.818], [6.092, 4.233, 8.716], [1.432, 0.428, 11.761], [2.488, 2.455, 7.236], [8.942, 10.105, 8.596], [6.124, 3.7, 7.173], [1.508, 7.546, 6.458], [8.492, 1.073, 5.685], [5.374, 6.854, 11.372], [8.758, 0.199, 10.084], [9.673, 6.964, 10.837], [3.309, 4.565, 8.702], [6.03, 0.002, 5.585], [0.724, 1.404, 5.608], [2.685, 2.574, 10.556], [3.857, 2.739, 22.583], [5.607, 3.856, 22.865], [0.36, 5.266, 22.383], [5.6, 5.227, 24.334], [2.531, 6.585, 19.456], [8.72, 1.385, 17.74], [6.894, 6.137, 20.462], [7.36, 1.273, 23.974], [7.358, 10.516, 22.392], [2.387, 0.937, 16.085], [2.106, 10.476, 24.346], [9.011, 8.953, 16.392], [7.354, 7.99, 22.575], [7.491, 8.334, 15.433], [2.368, 9.244, 20.784], [5.467, 1.838, 20.273], [1.032, 6.924, 18.024], [3.904, 0.749, 20.483], [1.925, 1.051, 17.938], [7.121, 2.938, 19.883], [3.845, 5.267, 22.383], [9.023, 5.253, 17.547], [9.111, 3.854, 22.867], [9.104, 5.229, 24.334], [5.386, 9.543, 20.536], [7.59, 5.008, 16.033], [9.112, 10.477, 24.344], [5.608, 10.477, 24.347], [5.605, 9.107, 22.874], [3.73, 5.118, 20.178], [3.854, 10.515, 22.39], [5.705, 4.289, 20.777], [0.36, 2.74, 22.585], [3.851, 6.518, 23.968], [2.108, 3.857, 22.871], [0.572, 10.043, 20.188], [0.359, 10.517, 22.386], [0.353, 7.991, 22.578], [5.611, 2.42, 24.394], [2.1, 7.67, 24.398], [8.939, 3.699, 20.72], [4.208, 8.185, 17.444], [10.484, 0.668, 18.496], [3.858, 1.27, 23.974], [9.171, 0.576, 15.948], [5.053, 6.749, 20.308], [4.346, 4.511, 18.358], [2.11, 2.419, 24.401], [5.605, 7.667, 24.396], [10.623, 5.364, 16.314], [8.097, 1.195, 19.727], [7.352, 6.52, 23.963], [2.188, 3.966, 20.736], [7.35, 5.266, 22.379], [5.892, 4.339, 17.098], [9.105, 9.108, 22.87], [0.359, 1.268, 23.974], [2.592, 6.105, 16.836], [1.87, 1.208, 20.177], [7.423, 9.717, 19.935], [7.361, 2.741, 22.58], [9.101, 7.67, 24.395], [9.238, 9.371, 20.749], [9.482, 3.271, 17.977], [2.103, 9.108, 22.871], [3.853, 7.99, 22.584], [9.395, 7.298, 17.476], [3.678, 0.182, 18.575], [2.104, 5.228, 24.345], [9.108, 2.42, 24.401], [7.494, 7.757, 19.663], [0.353, 6.522, 23.968], [9.947, 4.089, 14.038], [10.192, 4.427, 11.508], [1.824, 3.009, 18.058], [7.847, 9.901, 17.917], [7.27, 4.998, 18.799], [3.822, 8.307, 19.503], [6.004, 5.15, 13.328], [4.836, 3.182, 15.98], [0.378, 3.628, 19.745], [10.485, 5.572, 19.017], [4.966, 0.071, 16.281], [1.036, 8.81, 18.612], [2.957, 3.922, 16.597], [0.64, 1.478, 14.311], [5.907, 0.829, 14.082], [6.952, 6.531, 14.62], [6.903, 2.586, 17.781], [7.399, 2.921, 14.086]]}, "run_times": ["melt and quench of 2 cells with the learned potential PET-MAD, 64 runs (162 atoms): 2,210 to 11,181 s each on 4 vCPUs (AMD EPYC, Intel Xeon).", "r²SCAN relaxation, 127 runs (162 atoms): 112 to 1,257 s each on 16 vCPUs (AMD EPYC, Intel Xeon).", "HSE06 single point, 4 runs (162 atoms): 539 to 985 s each on 16 vCPUs (AMD EPYC, Intel Xeon)."]}